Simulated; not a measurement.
{"formula": "BaSrZnS3", "space_group": "Pnma", "property": "orbital make-up of the electronic states", "method": {"name": "r²SCAN+rVV10, with Löwdin's projections of the states", "program": "our DFT code", "known_error": "In our tests on 61 crystals, our DFT code and VASP agreed within 0.05 eV on a centre and 1 point on a share nine times in ten, but another choice of orbitals often changes a share by 10 to 60% of itself, and typically moves a centre by 0.1 eV, or by 0.3 for an early metal's d and 0.7 for a metal's p."}, "notes": ["Our DFT code projects the states on free atoms' orbitals, made orthogonal by Löwdin's method, and our own script averages over energy, so counts and shares are approximate.", "A shell's centre is the mean energy of the middle 80% of its filled states, over all its element's atoms, and its marks are the means around their 10% and 90% points. Its count includes its share of the bonds, so a formally empty shell has one too.", "In our tests against measurement (in arXiv:1505.05245 and arXiv:2007.11150), r²SCAN put the d states of Zn and Cd 1.6 to 3.2 eV too high.", "Energies are from the valence-band top, and states are counted down to −17 eV. A shell may have gaps between its marks, so its centre is a mean and needn't be a level. Weight in a distant band can pull a mark far out, and the centre too.", "The shares of the highest filled and the lowest empty state are means over any states that are degenerate with them. Those within 0.3 eV can differ, since a flatter band nearby can outweigh that state.", "The rest of the states lies in shells that aren't named, such as most elements' outer s, or in no orbital, as between the atoms. Most metals' empty p shells aren't projected on, so their neighbours' counts and shares take in part of that weight.", "The empty d shells of Ba and Sr are projected on for the shares, and not for the counts.", "The d shells of Ba and Sr are wide enough to take in part of the neighbours' states, so their weight in the filled states can be too high.", "These states are calculated without spin–orbit coupling, which would split Ba 5p.", "The remaining notes are on the crystal's structure and ground state.", "The gap in r²SCAN+rVV10 is typically 20 to 30% too narrow, by our tests."], "values": {"filled_shells": {"Ba 5p": {"electrons_per_atom": 6.0, "centre_eV": -11.96, "lower_mark_eV": -12.8, "upper_mark_eV": -10.8}, "Zn 3d": {"electrons_per_atom": 10.0, "centre_eV": -6.04, "lower_mark_eV": -6.2, "upper_mark_eV": -5.6}, "S 3p": {"electrons_per_atom": 5.4, "centre_eV": -1.58, "lower_mark_eV": -3.7, "upper_mark_eV": -0.5}}, "shares_within_0.3_eV_of_the_valence_band_top_percent": {"S 3p": 91, "Zn 3d": 3, "Ba 5d": 2, "Sr 4d": 1, "the rest": 3}, "shares_within_0.3_eV_of_the_conduction_band_bottom_percent": {"Ba 5d": 46, "Sr 4d": 30, "S 3p": 7, "the rest": 16}, "shares_of_the_highest_filled_state_percent": {"S 3p": 92, "Zn 3d": 3, "Ba 5d": 2, "Sr 4d": 1, "the rest": 2}, "shares_of_the_lowest_empty_state_percent": {"Ba 5d": 44, "Sr 4d": 36, "S 3p": 5, "the rest": 15}}, "structure": {"cell": {"a": 8.599, "b": 4.082, "c": 16.962}, "sites": [["Ba", "4c", 0.2411, 0.25, 0.0429], ["Sr", "4c", 0.078, 0.25, 0.7822], ["Zn", "4c", 0.1342, 0.25, 0.3636], ["S", "4c", 0.1827, 0.25, 0.2285], ["S", "4c", 0.3788, 0.25, 0.4207], ["S", "4c", 0.4981, 0.25, 0.897]], "relaxed_in": "r²SCAN+rVV10", "starting_structure": "a calculated one from the Open Quantum Materials Database"}, "ground_state": {"method": "r²SCAN+rVV10", "program": "our DFT code", "energy_above_hull_meV_per_atom": 8, "magnetic_order": "none"}, "notes_on_the_results": {"notes": ["The highest energy at which Ba 5p holds most of the states is −11.71 eV, with no empty range between that and the next filled states."]}, "run_times": {"this_property": ["Our DFT code, r²SCAN+rVV10 single point with density of states, 2 runs (24 atoms, 54 k-points, 392-point k-mesh for the density of states): 73 to 88 s each on 16 vCPUs (AMD EPYC).", "Of these, the runs added for the analysis of the shells (methods run: r²SCAN+rVV10) used 23 vCPU-minutes.", "Of these, the runs added for the analysis of the band edges (methods run: r²SCAN+rVV10) used 19 vCPU-minutes.", "A calculation may also rest on runs that weren't added for it."]}}